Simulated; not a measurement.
{"formula": "BaPd2SnSb", "space_group": "P4/nmm", "property": "relaxed structure and formation energy", "method": {"name": "r²SCAN", "program": "dft", "known_error": "On compounds other than oxides and halides in our tests, it missed measured formation enthalpies by 0.06 eV per atom and volumes by 1.6% on average. Its competing phases and elements may have used any of our builds. Put on one zero, their energies agreed within 0.13 meV per atom in nine of ten, but about one magnetic run in fifty ended in another state."}, "notes": ["A learned potential took the relaxation's first steps, and DFT finished it. No distortion of lower symmetry was looked for, except any that an order of spins or orbitals brings, so the crystal may be unstable against one.", "The values with spin–orbit coupling rest on a further run, with no atom moved. All the others leave it out.", "The hull is built from a list of measured and predicted phases of these elements, in the same method. Most of those were relaxed by a learned potential and then loosely by DFT, which in a few left the potential's cell as it was.", "In our tests the cohesive energies of 22 transition metals missed by 0.4 eV per atom on average, and a compound carries its elements' errors in proportion.", "The states at the Fermi level are averaged over about 0.1 eV.", "A label such as Pd1 counts that element's sites, in the structure's order.", "r²SCAN puts grey tin, the reference for Sn, about 0.1 eV per atom too far below white tin, the metal (against the real difference in Mehl et al., arXiv:2010.07168). So a metal's formation energy can be about 0.1 eV too high for each Sn atom, as our fit to measured intermetallics also finds, with a wide scatter. That changes its energy above the hull only where elemental Sn is a competing phase."], "caution": "Some of these results are doubtful; see the notes after them.", "structure": {"origin_choice": 2, "cell": {"a": 4.712, "c": 10.969}, "sites": [["Ba", "2c", 0.25, 0.25, 0.2434], ["Pd", "2a", 0.75, 0.25, 0], ["Pd", "2c", 0.25, 0.25, 0.6275], ["Sn", "2b", 0.75, 0.25, 0.5], ["Sb", "2c", 0.25, 0.25, 0.8767]], "relaxed_in": "r²SCAN", "before_relaxation": {"source": "a calculated one from the Open Quantum Materials Database", "space_group": "P4/nmm", "origin_choice": 2, "cell": {"a": 4.739, "c": 11.018}, "sites": [["Ba", "2c", 0.25, 0.25, 0.2431], ["Pd", "2a", 0.75, 0.25, 0], ["Pd", "2c", 0.25, 0.25, 0.629], ["Sn", "2b", 0.75, 0.25, 0.5], ["Sb", "2c", 0.25, 0.25, 0.8766]]}}, "values": {"formation_energy_eV_per_atom": -0.831, "energy_above_hull_meV_per_atom": 0, "cohesive_energy_eV_per_atom": 4.04, "band_gap_eV": 0.0, "states_at_fermi_level_per_eV_per_atom": 0.5, "unenhanced_sommerfeld_coefficient_mJ_per_K2_per_mol_of_atoms": 1.17, "density_g_per_cm3": 8.05, "volume_Å3_per_atom": 24.36, "magnetic_order": "none", "formation_energy_with_spin_orbit_eV_per_atom": -0.826, "band_gap_with_spin_orbit_eV": 0.0, "states_at_fermi_level_with_spin_orbit_per_eV_per_atom": 0.5, "dimensions_of_bonding": 3, "is_polar": false, "nearest_neighbours_Å": {"Pd–Sb": 2.72, "Pd–Sn": 2.74, "Ba–Pd": 3.56}, "neighbours": {"Ba": "8 Pd (4 at 3.56 and 4 at 3.62 Å), 4 Sb at 3.58 Å and 4 Sn at 3.67 Å [1 more Sb at 4.02 Å]", "Pd1": "4 Sb at 2.72 Å, 4 Pd at 3.33 Å and 4 Ba at 3.56 Å", "Pd2": "1 Sb at 2.73 Å, 4 Sn at 2.74 Å and 4 Ba at 3.62 Å", "Sn": "4 Pd at 2.74 Å, 4 Sn at 3.33 Å and 4 Ba at 3.67 Å [distorted cuboctahedron]", "Sb": "5 Pd (4 at 2.72 and 1 at 2.73 Å) and 4 Ba at 3.58 Å [1 more Ba at 4.02 Å]"}, "lowest_mixture_of_other_formulas": [{"formula": "BaPdSb", "space_group": "P-6m2", "share_of_atoms": 0.6, "formation_energy_eV_per_atom": -1.031, "structure_is_by_analogy": true}, {"formula": "PdSn", "space_group": "Pnma", "share_of_atoms": 0.4, "formation_energy_eV_per_atom": -0.503, "structure_is_from": "the Materials Project"}], "energy_above_that_mixture_meV_per_atom": -11}, "notes_on_the_results": {"notes": ["The formation energy is relative to bcc Ba, fcc Pd (ferromagnetic in r²SCAN, unlike the real metal; the moments lower that metal by about 10 meV per Pd atom), grey Sn and rhombohedral Sb.", "Another structure of this formula, one from OQMD in space group P2_1/m, lies 1 meV per atom below the crystal, which counts as a tie, and has nearly the same volume.", "No lower state came from starting with parallel or opposed spins."]}, "run_times": {"relaxation_and_ground_state": ["The learned potential PET-MAD, first guess at the structure, which DFT may not use (10 atoms): 13 s on 4 vCPUs (Intel Xeon).", "r²SCAN single point, 8 runs: from 9 s (10 atoms, 128 k-points, light settings) to 35 s (20 atoms, 64 k-points, spin-polarised, light settings) on 4 vCPUs (AMD EPYC), summing to 2.4 min.", "r²SCAN single point, 2 runs (20 atoms, 64 k-points, spin-polarised, light settings): 14 to 22 s each on 16 vCPUs (AMD EPYC).", "r²SCAN relaxation (10 atoms, 192 k-points, 4 steps): 8 s on 16 vCPUs (AMD EPYC).", "r²SCAN single point with band energies (10 atoms, 196 k-points, bands at 101 k-points): 9 s on 16 vCPUs (AMD EPYC).", "r²SCAN single point with density of states (10 atoms, 72 k-points, 576-point k-mesh for the density of states): 21 s on 4 vCPUs (AMD EPYC).", "r²SCAN+SOC single point with density of states (10 atoms, 72 k-points, 576-point k-mesh for the density of states): 26 s on 16 vCPUs (AMD EPYC).", "Together these used 33 vCPU-minutes."]}}